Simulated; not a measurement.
{"film": "CoAl", "face": "CoAl(110)", "precursor": "Co(tmeda)Cl2", "co_reactants": ["AlCl3", "H2"], "abbreviations": {"tmeda": "tetramethylethylenediamine, C6H16N2"}, "about": "A calculated cycle of thermal atomic layer deposition (ALD), in growth on one face of the film itself, so it says nothing of nucleation on another material. Its values are calculated, and use a measurement only where they say so. The precursor and the process may never have been tried, and volatility wasn't calculated. * marks an adsorbed species, (g) a gas and (s) a solid. Formulas show which atoms are joined, and no multiple bonds.", "caveat": "In rev-vdW-DF2's tests of this slab with Cl, CO and an adatom, a finer k-mesh than the energies' moved an energy of adsorption by up to 0.02 eV (0.8%), a wider cell (where the site was the same) by 0.006 eV (0.3%), and more held layers by 0.04 eV (1.9%), where the percentages are of those energies' mean size. The clean slab has no moment in rev-vdW-DF2, but r²SCAN+rVV10 has a magnetic state that is 41 meV an atom lower, which isn't used.", "series": ["Thermal ALD on CoAl(110) with AlCl3 and then H2, in which the metal's precursor changes", "Thermal ALD on CoAl(110) from Co(tmeda)Cl2, in which the co-reactant changes", "Thermal ALD from Co(tmeda)Cl2 and AlCl3 and then H2, in which the film or its face changes"], "conditions": "Co(tmeda)Cl2 at 10 Pa for 2 s, then AlCl3 at 100 Pa for 10 s, then H2 at 100 Pa for 10 s, each followed by 5 s in vacuum. Single AlCl3 units are in equilibrium with larger molecules, which are taken to land as such units with no barrier.", "method": {"slab": "The slab was cut from the crystal at rev-vdW-DF2's lattice (a = 2.839 Å), and is 6.2 Å thick, with its lowest 50% of atoms held and Al and Co outermost. It's the face that NiAl and RhAl have lowest in rev-vdW-DF2, and its surface energy is 5% above that of CoAl's own lowest, (210), at the middle of the film's range of chemical potentials.", "dft": "Plane-wave PAW DFT in our DFT code. Each adsorbed fragment and each step was calculated alone on a slab about 11 to 14 Å wide. Learned potentials proposed poses and paths, and rev-vdW-DF2 gave the structures and the adsorbates' harmonic vibrations. r²SCAN+rVV10, optB88-vdW and RPBE are single points on those. optB88-vdW is close kin to rev-vdW-DF2, so their agreement shows little. RPBE has no dispersion, and can leave a molecule unbound on those structures, which acts as a false barrier to its landing, so its kinetics means little for bulky precursors. r²SCAN+rVV10 would make this slab a magnet, so for states with a moment it ran without spin, and rev-vdW-DF2's change with spin was added. ", "network": "The steps were listed by rule: the loss of each ligand, the scissions of small fragments, chosen transfers of H and of ligands, and the ways to volatile products. A step outside that list may be faster. A metal complex or silane that any of our cycles doses is taken only in the pose in which it lands, even where a step makes it on the face. Some have a form that is lower by 0.2 to about 2 eV, so such a step can be far too slow. A larger ligand breaks down only by the one or two routes that a rough search with the learned potential PET-MAD found easiest, and takes H in one order. That choice matters: for one Ru precursor, adding other cycles' carbon fragments cut the growth 7 to 600 times, and the precursor's own deposition thousands of times. The co-reactant by itself runs on all this cycle's steps, which depend on the precursor's ligands, so its own deposit, and whether growth counts as self-limited, can differ greatly between cycles on one face.", "rates": "Harmonic transition-state theory, on the adsorbates' own modes less a saddle's lowest, with those under 50 cm⁻¹ raised to that, and ideal gases with their full entropy. There's no tunnelling, and equivalent paths count once. Diffusion and a molecule's landing in its adsorbed state are assumed to have no barrier. An atom joins or leaves a solid, with no barrier, as a bare adatom. On a flat face a lone one usually lies well above the solid, so the last ligand may leave more easily at a real step or island. A metal atom can also do so with one of the face's O, as at a kink, and in a further run with one halogen. Either can give etching, which may or may not be real. Where DFT's layers of a compound film's own elements, or of Al or Zn, gather into islands, atoms also pass straight between those and the solids, which can speed etching as well as growth, though a step's values are a lone adatom's. Other atoms first have to leave theirs.", "simulation": "Our own mean-field rate equations, with 15 sites a nm² and nothing fitted to measurements, ran from the clean face for up to 100 cycles. Residues can go on building up for thousands, so even a growth that isn't marked as still changing may later fall, or stop. By-products never return, one with a metal, Si or B but no C or H leaves no faster than its vapour pressure in that functional allows (where it isn't also a reactant, and the calculated solids and 100 Pa of O2 can make it up; RPBE's is often many powers of ten above the others', and can give false etching), and the face keeps its structure. In a cycle, residues stay on top and block the face, and a solid that their chemical potentials favour is only noted. The precursor was also run by itself, on the steps that all its cycles on this face share, and once more with its metal's carbides, nitrides, oxides and phosphides free to grow and one atomic layer of the film within reach. Any carbon of its own can also become graphite, with no barrier, in a third such run, and in no other. In those three its own O, and its N except on a nitride, are crowded as its other fragments are. No other solid has a surface of its own, so the model can miss the growth of an oxide that ends a real window. The cycles ended sooner only where they repeated exactly, or were very slow to integrate. Any others are marked as still changing if their deposit varied by over 5% plus 0.005 atoms a nm² in the last 30, unless they swing. A swing's mean can depend on the time steps. The metal and each calculated compound of the film's two elements can grow, with no barrier to nucleation or to mixing, though a bare metal atom reaches a compound only through its pure solid, and one atomic layer of the earlier film can react in each cycle, or in the whole of a reactant's run by itself. Many windows rest on that depth. Bare foreign adatoms that are under 1e-20 a site name no solid, unless the face also holds islands of them, or bare carbon chains.", "crowding": "A fragment's binding weakens as in DFT's layers of it, or of one with the same two or more atoms other than H, and steeply beyond the densest, which a small cell can make too sharp for a large ligand. Any other, and NH3, is raised by the layer's spreading pressure times its van der Waals footprint, and if it's volatile by at most its binding. Any attraction in DFT's layers is left out, unless single atoms gather into islands. A gas with a calculated vapour pressure counts as volatile above 1e-4 Pa, a sharp switch that can itself start or stop the growth. Only this cycle's own layers lend their curves, so another cycle on this face may crowd the same fragment differently. A molecule that may lie on top of the layer takes almost no room, so one that evaporates slowly can pile up past a layer. A metal complex's saddle is raised as its reactants are, and any other by the mean of its two sides. There are no hydrogen bonds between unlike species, so NH3 and H2O are hindered too much. In 5678 of our rev-vdW-DF2 calculations of a fragment or a saddle in a layer of another, made after this rule was chosen, the mean rise was 0.52 eV, and 0.80 eV by this rule, whose mean error was 0.50 eV (77% of the rises' mean size). 40% of those layers were of O, CO, Cl or F, and 75% on pure metals. A full layer can jam, since a step's products need their whole size in it, which can give a false lack of growth. Growth can be very sensitive to those sizes: making one residue 7% smaller cut one cycle's a hundredfold, and giving fragments that differ only in H their own sizes, in place of one, moved some onsets by over 200 K, in several functionals alike. The model also assumes that H crowds only H, that bare metal atoms crowd only each other, that a co-reactant's own O, N, halogen, Si, B, Al or Zn species crowd only each other (but for O beside a halide or oxide precursor), and that all the rest crowd each other. In DFT's layers those groups do crowd each other. The assumption stands in for a real layer's defects and for reactions on top of it, so the groups' amounts can add up to more than a real face holds. One further run has a single group. Where a layer was calculated in two cells, and its lone fragment binds more strongly in the wider one than in the narrower, that gain is left out, as is any smaller repulsion."}, "checks_against_measurements": ["This model missed our pass mark against published processes (70% of each outcome right, and temperatures within 50 K, better than guessing their median and 75% in order). So did an earlier version, whose cases guided its changes. It ran at its own doses, on flat faces, and is fitted to no case, but wasn't built blind to any. Growth counted, self-limited or not, at any temperature that the paper tried, unless one foreign solid stayed favoured. The figures are rev-vdW-DF2's. Its new cases are too few for a pass. Of 6 processes that grew the metal, it grew it in 3, but all of those are just old cases with one more dose. In 6 that grew an oxide or a nitride, it grew no metal, but nothing else either. For 7 precursors, its temperatures of decomposition were a mean 219 K from the published ones (42% of the absolute temperature; +162 K with its sign), or 120 K (23%; +40 K) if their carbon can become graphite, against 85 K for guessing their median. Many of the published ones are only upper bounds, and one is disputed. On the old cases, which are no test of the changes, it grew the metal in 19 of the 24 that did (RPBE in 4, and rev-vdW-DF2 in 2 if every adsorbate crowds every other), and wrongly in 3 of the 11 that didn't. It was off by 78 K (16%; +58 K) in 18 lowest reported temperatures of growth, against 47 K for guessing, and by 267 K (50%; +255 K) in 8 of decomposition, or 126 K (24%; +37 K) with graphite, against 86 K. Temperatures outside 50 to 650 °C count as those ends, and without graphite 9 of the 15 precursors didn't decompose below 650 °C. Most of the processes that grew the metal burn the ligands of Ru, Rh or Ir, and none confirms the model's growth from a chloride, or of a silicide or an aluminide.", "Against the tabulated enthalpies of 26 whole reactions of 12 precursors (halides, carbonyls and RuO₄), for each molecule of precursor, the mean absolute error was 1.57 eV (47% of the mean size) in rev-vdW-DF2, 1.59 (47%) in r²SCAN+rVV10, 1.94 (57%) in optB88-vdW and 1.76 (52%) in RPBE. Every one was too far uphill in every method, so the methods' spread doesn't show this error. VASP repeated three of them in all but RPBE, and was a further 0.05 to 0.36 eV uphill (2% to 13% of the error). In rev-vdW-DF2, 93 differences between them of over 0.3 eV (5.1 on average) were 15% off, and 95% had the right sign. So rev-vdW-DF2 missed our pass mark (0.5 eV and 15%). For 3 that burn two precursors' ligands, the mean absolute error was 5.53 eV (8.9% of the mean size) in rev-vdW-DF2, 4.46 (7.1%) in r²SCAN+rVV10, 5.67 (9.1%) in optB88-vdW and 4.88 (7.8%) in RPBE. So rev-vdW-DF2 missed our pass mark (the same).", "Against 15 barriers of small molecules on Ru, Rh, Ir and NiAl, derived from measurements (three are those of functionals that match molecular beams, one of them RPBE), the mean absolute error was 0.41 eV (46% of the mean size) in rev-vdW-DF2, 0.50 (55%) in r²SCAN+rVV10, 0.35 (39%) in optB88-vdW and 0.16 (18%) in RPBE. On average rev-vdW-DF2 put the 7 from the gas 0.56 eV (77%) too low, the 5 splittings on the surface 0.29 eV (31%) too low and the 3 recombinations 0.28 eV (22%) too high. In rev-vdW-DF2, 29 differences between them of over 0.2 eV (0.87 on average) were 58% off, and 86% had the right sign. So rev-vdW-DF2 missed our pass mark (0.2 eV and 25%, with differences under 50% off and 85% right in sign). RPBE met it. Trends between faces are barely tested. No measured case had a halogen, a precursor or a large ligand, or was on Mo or a silicide.", "Against 9 binding energies of H, O and small molecules on Ru, Rh and Ir, derived from measurements, the mean absolute error was 0.33 eV (29% of the mean size) in rev-vdW-DF2, 0.49 (43%) in r²SCAN+rVV10, 0.33 (29%) in optB88-vdW and 0.29 (25%) in RPBE. In rev-vdW-DF2, all of them were too strong. RPBE's error is mostly that of NH₃ and two alkanes, which it binds too weakly or not at all. In rev-vdW-DF2, 7 differences between them of over 0.2 eV (0.61 on average) were 25% off, and 100% had the right sign. So rev-vdW-DF2 missed our pass mark (0.2 eV and 25%, with differences under 50% off and 85% right in sign). Trends between faces are barely tested. No measured case had a halogen, a precursor or a large ligand, or was on Mo or a compound."], "this_network": {"fragments": 103, "steps": {"with a saddle": 133, "with no saddle on their lowest proposed path": 5, "with an estimated top": 8, "dropped, since a fragment of theirs falls apart by itself": 1}, "layers": 16}, "how_steps_are_given": "Each functional's list is the reaction energy and the barrier (electronic, in eV), and log10 of the rate constant per second at 200, 300 and 400 °C. All are for the bare face, and count from reactants that lie apart, so crowding changes them. A rate is the constant times each reactant's coverage, and a landing's is for one site at its dose's pressure. The bonds and the prefactor are rev-vdW-DF2's, and the prefactor goes with the electronic barrier at 300 °C. The lists of fastest steps rank only scissions, chosen transfers and desorption, and not additions or most other reverse steps, which may be faster.", "cycle": {"simulation": "rev-vdW-DF2's at 350 °C", "outcome": "self-limited growth, off the film's composition", "its last cycle's balance for each Co atom, to two figures, without traces but with side reactions, which an endless supply of gas can make huge": "Co(tmeda)Cl2(g) + 0.1 [AlCl3]2(g) → Co(s) + 0.21 AlCl3(g) + 0.32 tmeda(g) + 1.3 C2H4(g) + 1.4 HCN(g) + 0.97 H2(g) + 0.078 CH4(g) + 2 HCl(g)", "route": "One closed route along that cycle's net flows, for one unit of Co. Others run beside it, so its net reaction needn't be the balance. On balance this route takes up no AlCl3.", "net": {"reaction": "Co(tmeda)Cl2(g) + H2(g) → Co(s) + tmeda(g) + 2 HCl(g)", "electronic energy, and free energy at 200, 300 and 400 °C with each gas at 1 bar, in eV": {"rev-vdW-DF2": [0.6, -0.18, -0.33, -0.47], "r²SCAN+rVV10": [1.48, 0.7, 0.55, 0.41], "optB88-vdW": [0.89, 0.1, -0.04, -0.18], "RPBE": [0.49, -0.29, -0.43, -0.58]}, "agreement": "The functionals disagree on the sign at 300 °C, where they differ by up to 0.98 eV, or 290% of its mean size.", "by_other_methods": {"about": "Enthalpy at 298 K, partly from measurement. The gases and the solid's free atoms are in each method, in Gaussians, with rev-vdW-DF2's vibrations. The atoms condense by their elements' measured enthalpies of sublimation (CRC Handbook, 2000), and a compound forms from its elements in rev-vdW-DF2. It has no spin–orbit coupling, whose lowering of a heavy atom would put deposition further downhill. No rate or simulation uses it. Against the tabulated enthalpies of 12 reductions of gaseous halides and oxides by H₂, the mean absolute error was 0.46 eV (20% of the mean size) in ωB97M-V, 0.55 (23%) in ωB97M(2) and 0.35 (15%) in CCSD(T). So ωB97M-V missed our pass mark (0.5 eV and 15%). On the 26 reactions by which the slabs' methods were checked, the mean absolute error was 0.72 eV (21% of the mean size) in ωB97M-V, 0.85 (25%) in ωB97M(2) and 0.32 (9.4%) in CCSD(T). On the 3 that burn ligands, the mean absolute error was 1.68 eV (2.7% of the mean size) in ωB97M-V, 1.68 (2.7%) in ωB97M(2) and 0.32 (2.1%) in CCSD(T) (on the 1 that gave a value). No scored case had Rh or Ir. The double hybrid ωB97M(2) can break down on Ni and Co complexes: it gives 4.0 eV for Ni(CO)4 → Ni + 4 CO, over twice CCSD(T)'s 1.9. No scored case had Co.", "enthalpy_at_25_°C_eV": {"ωB97M-V": 1.31, "ωB97M(2)": 1.55}}}, "doses": [{"dose": "Co(tmeda)Cl2", "sum": "Co(tmeda)Cl2(g) → Co(s) + tmeda(g) + 2 Cl*", "steps": [{"step": "Co(tmeda)Cl2(g) → Co(tmeda)Cl2*", "rev-vdW-DF2": [-2.05, 0.0, 3.7, 3.7, 3.6], "r²SCAN+rVV10": [0.0, 3.7, 3.7, 3.6], "optB88-vdW": [-2.04, 0.0, 3.7, 3.7, 3.6], "RPBE": [-0.16, 0.0, -1.1, -1.3, -1.3]}, {"step": "Co(tmeda)Cl2* → Co(tmeda)Cl* + Cl*", "rev-vdW-DF2": [-0.96, 0.02, 12.3, 12.3, 12.3], "r²SCAN+rVV10": [0.0, 12.7, 12.6, 12.6], "optB88-vdW": [-0.93, 0.02, 12.2, 12.3, 12.3], "RPBE": [-0.85, 0.04, 12.1, 12.1, 12.2], "bonds_at_the_saddle": "Co–Cl 2.83 Å", "log10_prefactor": 12.5}, {"step": "Co(tmeda)Cl* → CoCl* + tmeda*", "note": "Its top isn't a converged saddle, but is held where a learned potential's was.", "rev-vdW-DF2": [0.16, 0.61, 7.1, 8.1, 8.8], "r²SCAN+rVV10": [0.6, 4.2, 5.7, 6.8], "optB88-vdW": [0.63, 6.8, 7.9, 8.6], "RPBE": [0.55, 7.7, 8.6, 9.2], "log10_prefactor": 13.4}, {"step": "tmeda* → tmeda(g)", "rev-vdW-DF2": [1.36, 1.36, 5.2, 7.5, 9.1], "r²SCAN+rVV10": [1.4, 1.4, 4.7, 7.1, 8.8], "optB88-vdW": [1.49, 1.49, 3.8, 6.4, 8.1], "RPBE": [0.0, 13.0, 13.1, 13.1], "log10_prefactor": 19.4}, {"step": "CoCl* → Co* + Cl*", "rev-vdW-DF2": [-0.03, 0.44, 7.5, 8.4, 8.9], "r²SCAN+rVV10": [-0.05, 0.41, 7.9, 8.6, 9.2], "optB88-vdW": [0.03, 0.47, 7.2, 8.1, 8.7], "RPBE": [0.27, 0.76, 4.2, 5.6, 6.6], "bonds_at_the_saddle": "Co–Cl 2.59 Å", "log10_prefactor": 12.2}, {"step": "Co* → Co(s)", "note": "r²SCAN+rVV10's energy is left out, since the adatom's borrowed change with spin wouldn't cancel against the solid's own. That functional's simulation still uses it.", "reaction_energy_eV": {"rev-vdW-DF2": -0.96, "optB88-vdW": -0.91, "RPBE": -0.7}}]}, {"dose": "H2", "sum": "H2(g) + 2 Cl* → 2 HCl(g)", "steps": [{"step": "H2(g) → H2*", "rev-vdW-DF2": [-0.04, 0.0, 5.8, 5.7, 5.7], "r²SCAN+rVV10": [-0.04, 0.0, 5.8, 5.7, 5.7], "optB88-vdW": [-0.05, 0.0, 5.8, 5.7, 5.7], "RPBE": [0.0, 0.0, 5.8, 5.7, 5.7]}, {"step": "H2* → 2 H*, with no saddle by assumption", "note": "Many starts of H2* fell apart as they relaxed on the learned potential PET-MAD, so the simulation lets it split and rejoin with no saddle, beside any path that has one. DFT didn't test that.", "reaction_energy_eV": {"rev-vdW-DF2": -1.43, "r²SCAN+rVV10": -1.67, "optB88-vdW": -1.3, "RPBE": -1.2}}, {"step": "Cl* + H* → HCl*", "times": "2", "rev-vdW-DF2": [2.02, 2.03, -8.1, -4.3, -1.6], "r²SCAN+rVV10": [2.31, 2.31, -10.3, -6.1, -3.1], "optB88-vdW": [1.94, 2.0, -7.7, -3.9, -1.3], "RPBE": [1.63, 1.85, -6.1, -2.6, -0.2], "bonds_at_the_saddle": "Cl–H 1.33 Å", "log10_prefactor": 13.6}, {"step": "HCl* → HCl(g)", "times": "2", "rev-vdW-DF2": [11.4, 11.8, 12.0], "r²SCAN+rVV10": [11.4, 11.8, 12.0], "optB88-vdW": [0.28, 0.28, 11.2, 11.6, 11.8], "RPBE": [0.01, 0.01, 13.0, 13.1, 13.1], "log10_prefactor": 14.1}]}]}, "competing_reactions": {"fastest_steps_of_each_reactant_and_ligand": {"Co(tmeda)Cl2*": [{"step": "Co(tmeda)Cl2* + AlCl2* → Co(tmeda)Cl* + AlCl3*", "note": "Its top isn't a converged saddle, but is held where a learned potential's was.", "rev-vdW-DF2": [-0.57, 0.0, 13.0, 13.1, 13.0], "r²SCAN+rVV10": [-0.5, 0.0, 12.5, 12.4, 12.3], "optB88-vdW": [-0.63, 0.0, 13.0, 13.1, 13.1], "RPBE": [-0.55, 0.0, 12.7, 12.5, 12.5], "log10_prefactor": 13.1}, {"step": "Co(tmeda)Cl2* → Co(tmeda)Cl* + Cl*", "values": "as above"}, {"step": "Co(tmeda)Cl2* → CoCl2* + tmeda*", "note": "Its top isn't a converged saddle, but is held where a learned potential's was.", "rev-vdW-DF2": [-0.27, 7.3, 8.4, 9.2], "r²SCAN+rVV10": [5.6, 7.0, 8.0], "optB88-vdW": [-0.23, 0.79, 6.5, 7.8, 8.6], "RPBE": [0.08, 0.87, 5.6, 7.0, 8.0], "log10_prefactor": 14.7}, {"step": "Co(tmeda)Cl2* → Co(tmeda)Cl2(g)", "rev-vdW-DF2": [2.05, 2.05, -2.2, 1.5, 4.0], "r²SCAN+rVV10": [5.5, 7.8, 9.4], "optB88-vdW": [2.04, 2.04, -2.1, 1.5, 4.0], "RPBE": [0.16, 0.16, 13.0, 13.1, 13.1], "log10_prefactor": 19.4}], "AlCl3*": [{"step": "AlCl3* → AlCl2* + Cl*, with no saddle by assumption", "note": "Many starts of AlCl3* fell apart as they relaxed on the learned potential PET-MAD, so the simulation lets it split and rejoin with no saddle, beside any path that has one. DFT didn't test that.", "reaction_energy_eV": {"rev-vdW-DF2": -0.4, "r²SCAN+rVV10": -0.63, "optB88-vdW": -0.3, "RPBE": -0.29}}, {"step": "AlCl3* → AlCl2* + Cl*", "note": "Its top is the highest of several saddles.", "rev-vdW-DF2": [-0.4, 8.6, 9.3, 9.8], "r²SCAN+rVV10": [-0.63, 0.2, 10.2, 10.6, 10.9], "optB88-vdW": [-0.3, 0.43, 7.8, 8.6, 9.1], "RPBE": [-0.29, 0.48, 7.2, 8.1, 8.8], "bonds_at_the_saddle": "Al–Cl 2.51 Å", "log10_prefactor": 12.4}, {"step": "Co(tmeda)Cl2* + AlCl3* → Co(tmeda)Cl* + AlCl4*", "note": "Its top isn't a converged saddle, but is held where a learned potential's was. In DFT further bonds parted beyond its top.", "rev-vdW-DF2": [-1.03, 6.9, 7.6, 8.0], "r²SCAN+rVV10": [9.2, 9.5, 9.7], "optB88-vdW": [-0.92, 0.38, 6.7, 7.5, 8.0], "RPBE": [0.89, 1.3, 3.0, 4.1], "log10_prefactor": 10.8}, {"step": "AlCl3* → AlCl3(g)", "rev-vdW-DF2": [1.95, 1.95, -3.9, -0.4, 2.0], "r²SCAN+rVV10": [2.07, 2.07, -5.1, -1.5, 1.1], "optB88-vdW": [1.96, 1.96, -4.0, -0.5, 1.9], "RPBE": [0.97, 0.97, 6.6, 8.2, 9.3], "log10_prefactor": 16.7}], "H2*": [{"step": "H2* → H2(g)", "rev-vdW-DF2": [0.04, 0.04, 11.6, 11.5, 11.4], "r²SCAN+rVV10": [0.04, 0.04, 11.7, 11.6, 11.5], "optB88-vdW": [0.05, 0.05, 11.5, 11.4, 11.3], "RPBE": [0.0, 0.0, 12.1, 11.9, 11.8], "log10_prefactor": 11.9}, {"step": "H2* → 2 H*", "rev-vdW-DF2": [-1.43, 0.07, 10.5, 10.5, 10.6], "r²SCAN+rVV10": [-1.67, 0.01, 11.1, 11.1, 11.1], "optB88-vdW": [-1.3, 0.08, 10.3, 10.4, 10.5], "RPBE": [-1.2, 9.6, 9.8, 10.0], "bonds_at_the_saddle": "H–H 0.76 Å", "log10_prefactor": 11.1}, {"step": "H2* + Cl* → HCl* + H*", "note": "Its top isn't a converged saddle, but is held where a learned potential's was.", "rev-vdW-DF2": [0.59, -3.0, -0.7, 0.8], "r²SCAN+rVV10": [0.64, -2.9, -0.7, 0.9], "optB88-vdW": [0.64, 1.42, -3.9, -1.5, 0.2], "RPBE": [0.42, 1.45, -4.2, -1.8, 0.0], "log10_prefactor": 11.0}], "tmeda*": [{"step": "tmeda* → CH3N(CH3)CH2CHN(CH3)CH3* + H*", "rev-vdW-DF2": [-0.57, 0.58, 8.5, 9.4, 10.0], "r²SCAN+rVV10": [-0.8, 0.34, 11.0, 11.4, 11.7], "optB88-vdW": [-0.39, 6.9, 8.0, 8.8], "RPBE": [-0.23, 7.0, 8.1, 8.9], "bonds_at_the_saddle": "C–H 1.69 Å", "log10_prefactor": 14.5}, {"step": "tmeda* → CH3N(CH2)CH2CH2N(CH3)CH3* + H*", "rev-vdW-DF2": [-0.42, 0.62, 7.5, 8.4, 9.1], "r²SCAN+rVV10": [-0.71, 0.55, 8.3, 9.1, 9.7], "optB88-vdW": [-0.19, 0.75, 6.2, 7.3, 8.2], "RPBE": [-0.19, 0.8, 5.7, 6.9, 7.8], "bonds_at_the_saddle": "C–H 1.46 Å", "log10_prefactor": 13.9}, {"step": "tmeda* → tmeda(g)", "values": "as above"}]}, "the_precursor_alone": {"about": "One dose and purge of the precursor on the clean face at 400 °C, in rev-vdW-DF2's simulation.", "gases_given_off_less_taken_up_per_nm2": {"H2(g)": 17, "HCN(g)": 4.3, "Co(tmeda)Cl2(g)": -2.4, "tmeda(g)": 0.057, "C2H4(g)": 0.014, "AlCl3(g)": 0.0076}, "left_on_each_nm2": {"AlCl*": 4.8, "CCNC*": 0.42, "Co*": 0.3}, "one_of_its_routes": "2 CoAl(s) + Co(tmeda)Cl2(g) → 3 Co(s) + 2 AlCl* + 2 HCN(g) + 7 H2(g) + 2 C2*", "steps": [{"step": "Co(tmeda)Cl2(g) → Co(tmeda)Cl2*", "values": "as above"}, {"step": "Co(tmeda)Cl2* → Co(tmeda)Cl* + Cl*", "values": "as above"}, {"step": "Co(tmeda)Cl* → Co(tmeda)* + Cl*", "rev-vdW-DF2": [0.04, 12.3, 12.4, 12.5], "r²SCAN+rVV10": [11.4, 11.6, 11.8], "optB88-vdW": [-0.66, 0.04, 12.4, 12.5, 12.5], "RPBE": [-0.79, 0.0, 12.8, 12.8, 12.8], "bonds_at_the_saddle": "Co–Cl 2.93 Å", "log10_prefactor": 12.8}, {"step": "Co(tmeda)* → Co(CH3N(CH2)CH2CH2N(CH3)CH3)* + H*", "rev-vdW-DF2": [-0.01, 0.91, 4.5, 5.9, 6.9], "r²SCAN+rVV10": [0.87, 4.9, 6.2, 7.2], "optB88-vdW": [0.17, 1.02, 3.3, 4.9, 6.1], "RPBE": [0.4, 1.17, 1.7, 3.6, 5.0], "bonds_at_the_saddle": "C–H 1.49 Å", "log10_prefactor": 13.9}, {"step": "Co(CH3N(CH2)CH2CH2N(CH3)CH3)* → Co* + CH3N(CH2)CH2CH2N(CH3)CH3*", "note": "Its top is the highest of several saddles.", "rev-vdW-DF2": [0.44, 1.47, -1.9, 0.8, 2.8], "r²SCAN+rVV10": [1.78, -5.2, -1.9, 0.4], "optB88-vdW": [0.48, 1.42, -1.4, 1.3, 3.1], "RPBE": [0.57, 1.3, -0.1, 2.3, 4.0], "bonds_at_the_saddle": "Co–N 3.58 Å", "log10_prefactor": 13.7}, {"step": "CH3N(CH2)CH2CH2N(CH3)CH3* → CH3N(CH)CH2CH2N(CH3)CH3* + H*", "rev-vdW-DF2": [-0.47, 0.24, 11.5, 11.8, 12.0], "r²SCAN+rVV10": [-0.5, 0.27, 11.3, 11.6, 11.9], "optB88-vdW": [-0.42, 0.28, 11.1, 11.5, 11.8], "RPBE": [-0.61, 0.29, 11.0, 11.4, 11.7], "bonds_at_the_saddle": "C–H 1.64 Å", "log10_prefactor": 14.0}, {"step": "CH3N(CH)CH2CH2N(CH3)CH3* → CH3N(CH)CH2CH2N(CH2)CH3* + H*", "rev-vdW-DF2": [-0.24, 0.91, 3.5, 5.0, 6.0], "r²SCAN+rVV10": [-0.45, 0.71, 5.6, 6.7, 7.5], "optB88-vdW": [-0.08, 1.06, 1.9, 3.6, 4.8], "RPBE": [0.36, 1.34, -1.1, 1.2, 2.7], "bonds_at_the_saddle": "C–H 1.50 Å", "log10_prefactor": 12.9}, {"step": "CH3N(CH)CH2CH2N(CH2)CH3* → CH3N(C)CH2CH2N(CH2)CH3* + H*", "rev-vdW-DF2": [-1.38, 11.8, 12.2, 12.5], "r²SCAN+rVV10": [-1.43, 0.29, 11.5, 12.0, 12.3], "optB88-vdW": [-1.35, 11.8, 12.3, 12.6], "RPBE": [-1.53, 13.0, 13.1, 13.1], "bonds_at_the_saddle": "C–H 1.43 Å", "log10_prefactor": 14.5}, {"step": "CH3N(C)CH2CH2N(CH2)CH3* → CH3N(C)CH2CH2N(CH)CH3* + H*", "rev-vdW-DF2": [0.23, 11.7, 12.0, 12.2], "r²SCAN+rVV10": [0.24, 11.5, 11.8, 12.1], "optB88-vdW": [11.3, 11.7, 11.9], "RPBE": [0.27, 11.3, 11.6, 11.9], "bonds_at_the_saddle": "C–H 1.64 Å", "log10_prefactor": 14.0}, {"step": "CH3N(C)CH2CH2N(CH)CH3* → CH3N(C)CH2CH2N(C)CH3* + H*", "note": "Its lowest proposed path had no saddle. Any further barrier is the height of a pose on that path over the lowest one.", "rev-vdW-DF2": [-0.89, 0.01, 13.0, 13.1, 13.1], "r²SCAN+rVV10": [-1.06, 0.0, 13.0, 13.1, 13.1], "optB88-vdW": [-0.82, 0.09, 13.0, 13.1, 13.1], "RPBE": [-0.97, 0.0, 13.0, 13.1, 13.1], "log10_prefactor": 13.2}, {"step": "CH3N(C)CH2CH2N(C)CH3* → CH3N(C)CH2CH2N(C)CH2* + H*", "rev-vdW-DF2": [0.36, 1.29, 0.7, 2.8, 4.4], "r²SCAN+rVV10": [0.3, 1.0, 3.1, 4.6], "optB88-vdW": [0.45, 1.4, -0.4, 1.9, 3.6], "RPBE": [0.57, 1.51, -1.6, 1.0, 2.8], "bonds_at_the_saddle": "C–H 1.46 Å", "log10_prefactor": 14.2}, {"step": "CH3N(C)CH2CH2N(C)CH2* → CH3N(C)CH2CH2NC* + CH2*", "rev-vdW-DF2": [-0.48, 0.84, 4.9, 6.3, 7.4], "r²SCAN+rVV10": [-0.69, 0.89, 4.4, 5.9, 7.0], "optB88-vdW": [-0.47, 0.83, 5.0, 6.4, 7.4], "RPBE": [-0.67, 0.75, 5.9, 7.2, 8.1], "bonds_at_the_saddle": "N–C 2.00 Å", "log10_prefactor": 13.7}, {"step": "CH3N(C)CH2CH2NC* → CH3N(C)CH2CHNC* + H*", "rev-vdW-DF2": [0.01, 1.34, 1.1, 3.2, 4.7], "r²SCAN+rVV10": [0.01, 1.43, 0.1, 2.4, 4.1], "optB88-vdW": [0.11, 1.41, 0.3, 2.6, 4.2], "RPBE": [1.56, -1.3, 1.3, 3.1], "bonds_at_the_saddle": "C–H 1.72 Å", "log10_prefactor": 15.0}, {"step": "CH3N(C)CH2CHNC* → CH3N(C)CH2CH* + CN*", "rev-vdW-DF2": [-0.22, 4.4, 5.9, 7.0], "r²SCAN+rVV10": [-0.53, 0.77, 5.5, 6.9, 7.8], "optB88-vdW": [0.92, 3.9, 5.5, 6.7], "RPBE": [-0.14, 1.03, 2.7, 4.5, 5.8], "bonds_at_the_saddle": "N–C 1.90 Å", "log10_prefactor": 13.6}, {"step": "CH3N(C)CH2CH* → CH3N(C)CH2C* + H*", "rev-vdW-DF2": [-0.66, 0.09, 12.8, 12.9, 13.0], "r²SCAN+rVV10": [-0.7, 12.5, 12.6, 12.7], "optB88-vdW": [-0.65, 12.6, 12.7, 12.8], "RPBE": [-0.65, 12.5, 12.6, 12.7], "bonds_at_the_saddle": "C–H 1.54 Å", "log10_prefactor": 13.7}, {"step": "CH3N(C)CH2C* → CH3NC* + CH2C*", "rev-vdW-DF2": [-0.17, 1.04, 4.2, 6.0, 7.3], "r²SCAN+rVV10": [-0.31, 1.17, 2.8, 4.9, 6.3], "optB88-vdW": [-0.2, 0.95, 5.1, 6.8, 8.0], "RPBE": [-0.11, 0.98, 4.9, 6.6, 7.8], "bonds_at_the_saddle": "C–N 2.21 Å", "log10_prefactor": 15.2}, {"step": "CH3NC* → CH2NC* + H*", "rev-vdW-DF2": [0.14, 1.6, 3.4, 4.7], "r²SCAN+rVV10": [1.17, 1.3, 3.1, 4.5], "optB88-vdW": [0.17, 1.2, 0.9, 2.9, 4.2], "RPBE": [0.1, 1.34, -0.5, 1.6, 3.2], "bonds_at_the_saddle": "C–H 1.70 Å", "log10_prefactor": 13.5}, {"step": "CH2NC* → CN* + CH2*", "rev-vdW-DF2": [-0.41, 5.7, 6.9, 7.7], "r²SCAN+rVV10": [-0.77, 0.57, 6.8, 7.8, 8.5], "optB88-vdW": [-0.32, 5.2, 6.4, 7.3], "RPBE": [-0.07, 0.87, 3.6, 5.2, 6.2], "bonds_at_the_saddle": "N–C 1.79 Å", "log10_prefactor": 12.8}, {"step": "CH2C* → CHC* + H*", "rev-vdW-DF2": [-0.02, 0.9, 5.2, 6.7, 7.7], "r²SCAN+rVV10": [-0.06, 0.91, 5.2, 6.6, 7.7], "optB88-vdW": [0.0, 0.95, 4.7, 6.3, 7.4], "RPBE": [0.16, 0.97, 4.5, 6.1, 7.2], "bonds_at_the_saddle": "C–H 1.48 Å", "log10_prefactor": 14.6}, {"step": "CHC* → C2* + H*", "rev-vdW-DF2": [0.28, 1.3, 0.7, 2.9, 4.5], "r²SCAN+rVV10": [0.32, 1.34, 0.3, 2.6, 4.2], "optB88-vdW": [0.27, 0.4, 2.6, 4.2], "RPBE": [1.34, 0.2, 2.5, 4.1], "bonds_at_the_saddle": "C–H 1.62 Å", "log10_prefactor": 14.3}, {"step": "CH2* → CH* + H*", "times": "2", "rev-vdW-DF2": [-0.65, 0.05, 12.9, 12.9, 12.9], "r²SCAN+rVV10": [-0.65, 0.06, 12.8, 12.8, 12.9], "optB88-vdW": [-0.65, 0.06, 12.7, 12.8, 12.8], "RPBE": [-0.62, 0.06, 12.8, 12.8, 12.9], "bonds_at_the_saddle": "C–H 1.50 Å", "log10_prefactor": 13.3}, {"step": "CH* → C* + H*", "times": "2", "rev-vdW-DF2": [-0.14, 0.9, 4.3, 5.9, 6.9], "r²SCAN+rVV10": [-0.25, 0.85, 4.9, 6.3, 7.3], "optB88-vdW": [-0.1, 0.95, 3.8, 5.4, 6.6], "RPBE": [0.11, 1.8, 3.8, 5.2], "bonds_at_the_saddle": "C–H 1.53 Å", "log10_prefactor": 13.8}, {"step": "CN* + H* → HCN*", "times": "2", "rev-vdW-DF2": [0.03, 1.0, 2.5, 4.3, 5.7], "r²SCAN+rVV10": [0.03, 1.07, 1.7, 3.7, 5.1], "optB88-vdW": [0.02, 1.03, 2.2, 4.1, 5.4], "RPBE": [0.11, 0.99, 2.5, 4.4, 5.7], "bonds_at_the_saddle": "C–H 1.41 Å", "log10_prefactor": 13.1}, {"step": "HCN* → HCN(g)", "times": "2", "rev-vdW-DF2": [2.29, 2.29, -6.8, -2.6, 0.3], "r²SCAN+rVV10": [2.67, 2.67, -10.8, -5.9, -2.5], "optB88-vdW": [2.17, 2.17, -5.5, -1.6, 1.2], "RPBE": [1.47, 1.47, 1.9, 4.6, 6.4], "log10_prefactor": 17.5}, {"step": "2 C* → C2*", "rev-vdW-DF2": [0.5, 1.68, -4.3, -1.2, 1.0], "r²SCAN+rVV10": [0.77, 1.94, -7.0, -3.5, -1.0], "optB88-vdW": [0.38, 1.67, -4.2, -1.1, 1.1], "RPBE": [0.2, 1.73, -4.9, -1.7, 0.6], "bonds_at_the_saddle": "C–C 2.00 Å", "log10_prefactor": 13.6}, {"step": "2 H* → H2*, with no saddle by assumption", "times": "7", "note": "Many starts of H2* fell apart as they relaxed on the learned potential PET-MAD, so the simulation lets it split and rejoin with no saddle, beside any path that has one. DFT didn't test that.", "reaction_energy_eV": {"rev-vdW-DF2": 1.43, "r²SCAN+rVV10": 1.67, "optB88-vdW": 1.3, "RPBE": 1.2}}, {"step": "H2* → H2(g)", "times": "7", "values": "as above"}, {"step": "Co* → Co(s)", "values": "as above"}, {"step": "CoAl(s) → Co(s) + Al*", "times": "2", "reaction_energy_eV": {"rev-vdW-DF2": 0.65, "r²SCAN+rVV10": 0.53, "optB88-vdW": 0.62, "RPBE": 0.77}}, {"step": "Al* + Cl* → AlCl*", "times": "2", "rev-vdW-DF2": [-0.5, 0.47, 8.1, 9.0, 9.6], "r²SCAN+rVV10": [-0.5, 0.58, 6.9, 8.0, 8.8], "optB88-vdW": [-0.57, 0.42, 8.6, 9.4, 9.9], "RPBE": [-0.92, 0.36, 9.2, 9.9, 10.4], "bonds_at_the_saddle": "Al–Cl 2.60 Å", "log10_prefactor": 13.1}]}, "by_thermodynamics": {"about": "Each reactant's most favourable overall reaction by itself or with the film, whatever its rate, among the calculated solids and this network's gases, by rev-vdW-DF2's free energy at 300 °C.", "Co(tmeda)Cl2": {"reaction": "8/3 CoAl(s) + Co(tmeda)Cl2(g) → 2 AlN(s) + 11/3 Co(s) + 2 C(s) + 1/3 [AlCl3]2(g) + 4 CH4(g)", "electronic energy, and free energy at 200, 300 and 400 °C with each gas at 1 bar, in eV": {"rev-vdW-DF2": [-6.9, -9.4, -9.83, -10.26], "r²SCAN+rVV10": [-7.1, -9.61, -10.04, -10.46], "optB88-vdW": [-7.35, -9.86, -10.29, -10.71], "RPBE": [-6.58, -9.08, -9.51, -9.94]}, "agreement": "The functionals agree on the sign at 300 °C, where they differ by up to 0.78 eV, or 8% of its mean size."}, "AlCl3": {"reaction": "AlCl3(g) → 1/2 [AlCl3]2(g)", "electronic energy, and free energy at 200, 300 and 400 °C with each gas at 1 bar, in eV": {"rev-vdW-DF2": [-0.63, -0.22, -0.14, -0.06], "r²SCAN+rVV10": [-0.3, -0.23], "optB88-vdW": [-0.65, -0.24, -0.16, -0.08], "RPBE": [-0.46, -0.05, 0.03, 0.11]}}, "H2": "none"}, "decomposition_in_the_gas": {"method": "Single points in Gaussian bases in our DFT code, on PBE0-D3(BJ) structures, for the single steps that a search with the learned potential OrbMol-v2 found likeliest. Saddles have transition-state theory's rates, and bonds that break without one a ceiling, from rejoining at every collision. The rates are for 10 Pa of the vapour in 100 Pa of N2, and are forward ones alone, so less is lost where the products rejoin. Surfaces, chains and routes of several steps aren't counted, and can be far faster. Against 5 measured rates of silanes' and aluminium alkyls' eliminations at high pressure, the rates were off by a mean factor of 18.1 in ωB97M-V, 19.8 in PBE0-D3(BJ) and 86.0 in r²SCAN-D4. As free-energy barriers, in ωB97M-V, 8 differences between them of over 0.2 eV (0.68 on average) were 29% off, and 100% had the right sign. So ωB97M-V missed our pass mark (tenfold, with differences under 50% off and 85% right in sign). No transition metal's rate was checked, nor the slowing at low pressure. These rates aren't in the simulation.", "Co(tmeda)Cl2": {"fastest_at_400_°C": "Co(tmeda)Cl2 → CoCl2 + tmeda", "doubts": ["Some of these results are doubtful; see the notes after them."], "log10 of a ceiling on the calculated channels' forward rate per second at 200, 300 and 400 °C": {"ωB97M-V": [-4.8, -0.8, 2.1], "PBE0-D3(BJ)": [-4.5, -0.5, 2.3], "r²SCAN-D4": [-4.4, -0.4, 2.4], "ωB97M(2)": [-6.2, -1.9, 1.1], "CCSD(T)": [-8.2, -3.5, -0.3]}, "notes_on_the_results": {"doubts": ["ωB97M-V's energy of Co(tmeda)Cl2 → CoCl2 + tmeda is 30 kJ/mol below CCSD(T)'s 259 (both electronic), so the main value is unsure."]}}, "AlCl3": {"fastest_at_400_°C": "AlCl3 → AlCl2 + Cl", "log10 of a ceiling on the calculated channels' forward rate per second at 200, 300 and 400 °C": {"ωB97M-V": [-40.4, -30.4, -24.0], "PBE0-D3(BJ)": [-38.6, -28.8, -22.6], "r²SCAN-D4": [-38.8, -29.1, -22.9], "ωB97M(2)": [-39.3, -29.6, -23.4], "CCSD(T)": [-39.3, -29.6, -23.4]}, "notes_on_the_results": {"doubts": ["The splitting of Al2Cl6 isn't counted as decomposition. In ωB97M-V, 0.134% of the formula units in 10 Pa are single AlCl3 at 100 °C, and 99.8% at 400 °C. The total lacks their reactions with each other, and the oligomers' own channels."]}}, "H2": {"fastest_at_400_°C": "H2 → 2 H", "log10 of a ceiling on the calculated channels' forward rate per second at 200, 300 and 400 °C": {"ωB97M-V": [-39.8, -31.6, -25.8], "PBE0-D3(BJ)": [-38.0, -30.1, -24.5], "r²SCAN-D4": [-39.4, -31.3, -25.6], "ωB97M(2)": [-39.8, -31.6, -25.8], "CCSD(T)": [-40.2, -31.9, -26.1]}}}}, "simulated_growth": {"about": "Simulated every 25 °C. Growth is the metal's atoms a nm² in the last cycle, and counts from 0.15. It's unlimited, as in chemical vapour deposition, if it's over 30 or if a dose of the precursor by itself still deposits over a quarter as much after 200 to 1,900 s of it, on the shared steps, which lack any traps or routes that this cycle's add. That deposit may then still be changing, by tenfold or more. What one reactant deposits otherwise is named at about that share, and etching is a net loss of the metal. Such rates assume an endless supply of gas. Self-limited growth needn't be saturated, since the cycle may clear the residues that stop a reactant by itself. A window is where growth is self-limited, the metal's share of the deposit is within 9 at.% of the film's, the precursor doesn't go on depositing with its residues, and no foreign solid is named. One is named only if it's favoured at the end of every dose (in unlimited growth, of the precursor's), among the elements and the incomplete set of compounds, nearly all binary, that were calculated. The face also has to hold over one atom a nm² of each of its foreign elements, even if only in whole ligands, so a solid may be favoured within a window too. Of several, the one that gains most for each of its atoms is named, though another may be more stable. Wherever growth passed those tests as self-limited, up to five cycles were also run with the precursor's dose 100 times as long, and likewise with that of any co-reactant with Al or Zn. The precursor's part of a deposit is its metal, and that co-reactant's is all the rest. Unless that part was then under 4.5 atoms a nm², or under 7.5 times the usual growth, whole runs followed with the dose 10 and 100 times as long, and one that swings gives its mean. A rise from one length to the next is steep if each usual dose's length adds over 0.15 atoms a nm², and over a quarter of the usual growth. Growth doesn't count as self-limited where that part passes 45 atoms a nm² (80 for the precursor on a metal, with a co-reactant of Si or B, or with one of Al or Zn where the precursor alone deposits under 0.15) with or after a steep rise, even if it then levels off. Where the hundredfold dose gave under 45, but over 13.5 and over 22.5 times the usual growth, a dose 1,000 times as long was run too, which counts only if its own rise is steep. All those runs start from the clean face, which a longer dose can poison sooner, so a rise can be missed. The amounts are given up to 400 °C, and not for the further runs. All four functionals put every checked deposition from a halide, a carbonyl or RuO4 too far uphill, by about half of its enthalpy's mean size, so a lack of growth, or etching, may be false even where they agree.", "doubt": "The precursor's carbon has no sink in the model's main runs, so any that stays shuts the face, and limits the growth by assumption. A lack of deposition by the precursor alone, or a window's upper end, is therefore no sign that it's stable. In the other limit, if its carbon can also become graphite with no barrier, which may be too easy, the precursor alone first goes on depositing at 500 °C in rev-vdW-DF2. Only bare C atoms and chains become graphite, so any other fragments can jam the face, and delay that by over 100 K.", "rev-vdW-DF2": {"outcomes": {"50 to 75 °C": "no growth of CoAl, with solid AlN favoured", "100 to 150 °C": "no growth of CoAl", "175 to 200 °C": "no growth of CoAl, with solid AlN favoured", "225 to 275 °C": "no growth of CoAl", "300 to 625 °C": "self-limited growth, off the film's composition", "650 °C": "no growth of CoAl"}, "°C": [100, 150, 200, 250, 300, 350, 400], "Co in a cycle": [0, 0.0094, 0.033, 0.23, 1.2], "Al in a cycle": [0, -0.007, 0, 0, 0, 0, 0], "Co from the precursor alone, with no sink for its carbon": [0, 0, 0.022, 0, 0, 0, 0], "Co from the precursor alone, if its residues can form solids, and its carbon graphite, with no barrier": [0, 0, 0.0055, 0.0067, 0, 0, 0], "still_changing_in_the_last_cycle": "200 °C", "earlier_cycles_that_did_grow_where_the_last_doesn't,_if_ten_or_more": {"225 °C": 34, "250 °C": 16, "275 °C": 12}, "C left in broken ligands by its first dose": [13, 13, 13, 11, 12, 11, 9.6], "at_275_°C_where_the_cycles_give_no_growth": {"left_on_each_nm2": {"Cl*": 5.0, "AlCl4*": 2.4, "H*": 0.1, "Co*": 0.1}, "most_limiting_step": "Cl* + H* → HCl*, in the dose and purge of H2. Its barrier on the bare face is 2.03 eV. Made ten times faster both ways, it raises the growth a few cycles later from 0.11 to 0.29, the most of 30 tried that pile up no residue. Over the last 20 of 200 more cycles the mean growth is 0.29 with that haste, and 0.11 without."}}, "r²SCAN+rVV10": {"°C": [100, 150, 200, 250, 300, 350, 400], "Co in a cycle": [0, 0, 0, 0], "Al in a cycle": [0, 0, 0, 0, 0, 0, 0], "Co from the precursor alone, with no sink for its carbon": [0, 0, 0, 0.0057, 0.013, 0, 0], "Co from the precursor alone, if its residues can form solids, and its carbon graphite, with no barrier": [0, 0, 0, 0.0057, 0.018, 0.026, 0.0052], "still_changing_in_the_last_cycle": "100 and 325 °C", "earlier_cycles_that_did_grow_where_the_last_doesn't,_if_ten_or_more": {"325 °C": 47}, "C left in broken ligands by its first dose": [13, 13, 13, 13, 13, 11, 9.8]}, "optB88-vdW": {"outcomes": {"50 °C": "no growth of CoAl, with solid AlN favoured", "75 to 175 °C": "no growth of CoAl", "200 °C": "no growth of CoAl, with solid AlN favoured", "225 to 275 °C": "no growth of CoAl", "300 to 575 °C": "self-limited growth, off the film's composition", "600 °C": "no growth of CoAl", "625 to 650 °C": "etching"}, "°C": [100, 150, 200, 250, 300, 350, 400], "Co in a cycle": [0.0066, 0, 0, 0.038, 0.34, 0.81, 1.5], "Al in a cycle": [0, 0, 0, 0, 0, 0, 0], "Co from the precursor alone, with no sink for its carbon": [0, 0.0088, 0, 0, 0, 0, 0], "Co from the precursor alone, if its residues can form solids, and its carbon graphite, with no barrier": [0, 0.0092, 0, 0, 0, 0, 0], "still_changing_in_the_last_cycle": "75 to 100 °C", "earlier_cycles_that_did_grow_where_the_last_doesn't,_if_ten_or_more": {"75 °C": 22, "100 °C": 30, "125 °C": 31, "150 °C": 13, "175 °C": 11, "200 °C": 16, "225 °C": 13}, "C left in broken ligands by its first dose": [12, 12, 12, 12, 11, 9.9, 9.0], "at_275_°C_where_the_cycles_give_no_growth": {"left_on_each_nm2": {"Cl*": 5.5, "AlCl4*": 2.4, "N*": 0.56}, "most_limiting_step": "Cl* + H* → HCl*, in the dose and purge of H2. Its barrier on the bare face is 2.00 eV. Made ten times faster both ways, it raises the growth a few cycles later from 0.13 to 0.62, the most of 25 tried that pile up no residue. Over the last 20 of 200 more cycles the mean growth is 0.62 with that haste, and 0.13 without."}}, "RPBE": {"outcomes": {"50 to 75 °C": "no growth of CoAl", "100 to 175 °C": "no growth of CoAl, with solid AlN favoured", "200 °C": "no growth of CoAl, with solid C favoured", "225 to 475 °C": "no growth of CoAl", "500 to 550 °C": "etching", "575 to 650 °C": "etching; a dose converts or removes nearly all of the main solid within reach, so the amounts may depend on that assumed depth"}, "°C": [100, 150, 200, 250, 300, 350, 400], "Co in a cycle": [0, 0.013, 0.075, 0.039, 0.058, 0.1, 0.11], "Al in a cycle": [0, -0.0084, 0, 0, 0, 0, 0], "Co from the precursor alone, with no sink for its carbon": [0, 0.012, 0, 0.0051, 0.0062, 0.0078, 0.0068], "Co from the precursor alone, if its residues can form solids, and its carbon graphite, with no barrier": [0, 0.012, 0.017, 0.017, 0, 0, 0.029], "still_changing_in_the_last_cycle": "200 to 350 °C", "earlier_cycles_that_did_grow_where_the_last_doesn't,_if_ten_or_more": {"225 °C": 40, "250 °C": 79}, "C left in broken ligands by its first dose": [0.23, 0.32, 0.8, 0.96, 0.78, 0.63], "at_400_°C_where_the_cycles_give_no_growth": {"left_on_each_nm2": {"Co*": 2.0}, "most_limiting_step": "Co(tmeda)Cl2* → Co(tmeda)Cl* + Cl*, in the dose and purge of Co(tmeda)Cl2. Its barrier on the bare face is 0.04 eV. Made ten times faster both ways, it raises the growth a few cycles later from 0.11 to 0.27, the most of 31 tried that pile up no residue. Over the last 20 of 200 more cycles the mean growth is 0.27 with that haste, and 0.11 without."}}, "rev-vdW-DF2, if every adsorbate crowds every other": {"50 to 100 °C": "no growth of CoAl", "125 °C": "no growth of CoAl, with solid AlN favoured", "150 to 175 °C": "no growth of CoAl, with solid C favoured", "200 to 300 °C": "no growth of CoAl", "325 to 625 °C": "self-limited growth, off the film's composition", "650 °C": "etching"}, "rev-vdW-DF2, if a metal atom can join or leave the film with one halogen, as at a kink": {"50 to 75 °C": "no growth of CoAl, with solid AlN favoured", "100 to 150 °C": "no growth of CoAl", "175 to 200 °C": "no growth of CoAl, with solid AlN favoured", "225 to 275 °C": "no growth of CoAl", "300 to 625 °C": "self-limited growth, off the film's composition", "650 °C": "no growth of CoAl"}}, "one_simulated_cycle": {"about": "Cycle 16 of rev-vdW-DF2's simulation at 350 °C, on each nm². Only the largest amounts are given.", "doses": [{"dose": "Co(tmeda)Cl2", "gases_given_off_less_taken_up": {"H2(g)": 2.9, "HCN(g)": 0.75, "Co(tmeda)Cl2(g)": -0.6, "tmeda(g)": 0.19, "HCl(g)": 0.0061}, "left_after_its_purge": {"Cl*": 4.6, "C2*": 0.77, "AlCl4*": 0.48, "Co*": 0.2}, "change_in_solids": {"Co(s)": 0.6}}, {"dose": "AlCl3", "gases_given_off_less_taken_up": {"AlCl3(g)": -0.8, "[AlCl3]2(g)": -0.062}, "left_after_its_purge": {"Cl*": 3.7, "AlCl4*": 1.4, "C2*": 0.79, "Co*": 0.2, "CN*": 0.067, "C*": 0.055}, "change_in_solids": {}}, {"dose": "H2", "gases_given_off_less_taken_up": {"H2(g)": -2.3, "HCl(g)": 1.2, "AlCl3(g)": 0.92, "C2H4(g)": 0.8, "HCN(g)": 0.076, "CH4(g)": 0.047}, "left_after_its_purge": {"Cl*": 4.4, "AlCl*": 0.32, "Co*": 0.2}, "change_in_solids": {}}]}, "simulated_window_up_to_400_°C": {"rev-vdW-DF2": "none", "r²SCAN+rVV10": "none", "optB88-vdW": "none", "RPBE": "none", "agreement": "No functional has one.", "rev-vdW-DF2, if every adsorbate crowds every other": "none", "rev-vdW-DF2, if a metal atom can join or leave the film with one halogen, as at a kink": "none", "self-limited growth, without the window's other conditions": {"rev-vdW-DF2": "300 to 400 °C", "r²SCAN+rVV10": "350 to 400 °C", "optB88-vdW": "300 to 400 °C", "RPBE": "none"}}}